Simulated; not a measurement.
{"material": "amorphous Y₀.₈Sc₀.₂O₀.₉₁N₀.₃₉ on 4H-SiC", "family": "amorphous insulators on GaN and silicon carbide", "design": {"channel": "4H-SiC", "host": "Y", "guest": "Sc", "share": 0.2, "nitrogen": 0.3}, "what": "one periodic stack of amorphous Y₀.₈Sc₀.₂O₀.₉₁N₀.₃₉ and 4H-SiC(0001), with two interfaces", "formula": "Sc8Y33C120H24N19O45Si120", "method": "Quenched from the melt with the learned potential PET-MAD, and partly relaxed in r²SCAN with the channel's inner planes held. The barriers use this stack's line-up, HSE06 edges for the channel, and dielectric-dependent PBE0 edges for the vibrating glass. The channel is two mirrored halves, whose backs are capped with hydrogen and face each other across a gap.", "check_against_measurements": {"summary": "Barriers for holes were compared with 18 photoemission values from three groups, mostly of simple oxides on GaN. A change of insulator within one group's values was 0.63 eV off, against 1.03 eV for predicting no change, but among the metal oxides alone it was hardly better than predicting no change. Barriers for electrons failed the same check (1.6 eV off, no better than no change), and oxynitrides, the interface's own dipole and the other properties are unchecked.", "properties": {"barrier for holes": {"bar": "missed, with an error in a change of 0.63 eV, where 0.5 was allowed and predicting no change gives 1.03", "least_change_taken_as_resolved": "0.65 eV"}}, "failed": {"barrier for electrons": "an error in a change of 1.63 eV, against a bar of 0.50 and 1.60 for predicting no change"}}, "known_limit": "Against 12 measured cases on GaN and SiC, ten of this method's conduction edges were within about 0.8 eV, as often high as low. MgO's was about 3 eV too low, and that of an oxide of Al and Ti 1.5 eV too high. So a change in the barrier for electrons between insulators was no better than predicting none.", "caveats": ["By our own rule, a cell is partly crystallised if its cations' strongest Bragg peak is over half a perfect crystal's. Glassy ones have 0.15 to 0.4 of it, and some lie between.", "The hybrid's gaps of these glasses can miss those of real films by about 2 eV either way. Silica's is 9.9 eV against a measured 8.9 (Afanas'ev and Stesmans, 2000), and MgO's barriers on GaN are 2.3 eV for holes and 0.1 for electrons, against a measured 1.2 and 2.8 (Supardan and colleagues, 2019)."], "quench_ps": 13.8, "partly_crystallised": false, "strongest_bragg_peak_of_the_cations": 0.332, "barriers_ev": {"electrons": 0.08, "holes": 0.35}, "r2scan_gap_at_one_k_point_ev": 0.632, "largest_force_left_ev_angstrom": 0.052, "structure_from_learned_potential": {"lattice_angstrom": [[9.228, 5.328, 0.0], [-9.228, 5.328, 0.0], [0.0, 0.0, 45.465]], "sites_fractional": [["Si", 0.9966, 0.5046, 0.6018], ["Si", 0.174, 0.8386, 0.6034], ["Si", 0.0001, 0.0038, 0.6048], ["Si", 0.1631, 0.3434, 0.6055], ["Si", 0.3314, 0.6643, 0.5944], ["Si", 0.3278, 0.1687, 0.6025], ["Si", 0.4997, 0.5002, 0.6046], ["Si", 0.663, 0.8321, 0.6063], ["Si", 0.5005, 0.002, 0.6051], ["Si", 0.6599, 0.3271, 0.6041], ["Si", 0.8341, 0.6709, 0.6053], ["Si", 0.8337, 0.1699, 0.6046], ["C", 0.1655, 0.6688, 0.5878], ["C", 0.3357, 0.0048, 0.5893], ["C", 0.1633, 0.1727, 0.5901], ["C", 0.334, 0.4983, 0.5885], ["C", 0.4989, 0.8347, 0.5895], ["C", 0.4974, 0.3335, 0.5895], ["C", 0.6652, 0.6677, 0.5904], ["C", 0.8307, 0.0004, 0.5906], ["C", 0.6661, 0.1656, 0.5897], ["C", 0.827, 0.4996, 0.5899], ["C", 0.0036, 0.8363, 0.5903], ["C", 0.9971, 0.3366, 0.5893], ["Si", 0.1658, 0.6671, 0.5463], ["Si", 0.3338, 0.0013, 0.5477], ["Si", 0.1654, 0.1676, 0.5482], ["Si", 0.3337, 0.4987, 0.5468], ["Si", 0.5011, 0.8345, 0.5472], ["Si", 0.5, 0.3336, 0.5478], ["Si", 0.6668, 0.667, 0.5485], ["Si", 0.8329, 0.9998, 0.5486], ["Si", 0.6667, 0.1666, 0.548], ["Si", 0.8312, 0.4995, 0.548], ["Si", 0.0005, 0.8341, 0.5483], ["Si", 0.999, 0.3329, 0.5478], ["C", 0.1667, 0.5, 0.5336], ["C", 0.3333, 0.8333, 0.5336], ["C", 0.1667, 1.0, 0.5336], ["C", 0.3333, 0.3333, 0.5336], ["C", 0.5, 0.6667, 0.5336], ["C", 0.5, 0.1667, 0.5336], ["C", 0.6667, 0.5, 0.5336], ["C", 0.8333, 0.8333, 0.5336], ["C", 0.6667, 1.0, 0.5336], ["C", 0.8333, 0.3333, 0.5336], ["C", 0.0, 0.6667, 0.5336], ["C", 0.0, 0.1667, 0.5336], ["Si", 0.1667, 0.5, 0.492], ["Si", 0.3333, 0.8333, 0.492], ["Si", 0.1667, 1.0, 0.492], ["Si", 0.3333, 0.3333, 0.492], ["Si", 0.5, 0.6667, 0.492], ["Si", 0.5, 0.1667, 0.492], ["Si", 0.6667, 0.5, 0.492], ["Si", 0.8333, 0.8333, 0.492], ["Si", 0.6667, 1.0, 0.492], ["Si", 0.8333, 0.3333, 0.492], ["Si", 0.0, 0.6667, 0.492], ["Si", 0.0, 0.1667, 0.492], ["C", 0.1667, 0.6667, 0.4781], ["C", 0.3333, 0.0, 0.4781], ["C", 0.1667, 0.1667, 0.4781], ["C", 0.3333, 0.5, 0.4781], ["C", 0.5, 0.8333, 0.4781], ["C", 0.5, 0.3333, 0.4781], ["C", 0.6667, 0.6667, 0.4781], ["C", 0.8333, 0.0, 0.4781], ["C", 0.6667, 0.1667, 0.4781], ["C", 0.8333, 0.5, 0.4781], ["C", 0.0, 0.8333, 0.4781], ["C", 0.0, 0.3333, 0.4781], ["Si", 0.1667, 0.6667, 0.4366], ["Si", 0.3333, 0.0, 0.4366], ["Si", 0.1667, 0.1667, 0.4366], ["Si", 0.3333, 0.5, 0.4366], ["Si", 0.5, 0.8333, 0.4366], ["Si", 0.5, 0.3333, 0.4366], ["Si", 0.6667, 0.6667, 0.4366], ["Si", 0.8333, 0.0, 0.4366], ["Si", 0.6667, 0.1667, 0.4366], ["Si", 0.8333, 0.5, 0.4366], ["Si", 0.0, 0.8333, 0.4366], ["Si", 0.0, 0.3333, 0.4366], ["C", 1.0, 0.5, 0.4229], ["C", 0.1667, 0.8333, 0.4229], ["C", 0.0, 0.0, 0.4229], ["C", 0.1667, 0.3333, 0.4229], ["C", 0.3333, 0.6667, 0.4229], ["C", 0.3333, 0.1667, 0.4229], ["C", 0.5, 0.5, 0.4229], ["C", 0.6667, 0.8333, 0.4229], ["C", 0.5, 1.0, 0.4229], ["C", 0.6667, 0.3333, 0.4229], ["C", 0.8333, 0.6667, 0.4229], ["C", 0.8333, 0.1667, 0.4229], ["Si", 1.0, 0.5, 0.3812], ["Si", 0.1667, 0.8333, 0.3812], ["Si", 0.0, 0.0, 0.3812], ["Si", 0.1667, 0.3333, 0.3812], ["Si", 0.3333, 0.6667, 0.3812], ["Si", 0.3333, 0.1667, 0.3812], ["Si", 0.5, 0.5, 0.3812], ["Si", 0.6667, 0.8333, 0.3812], ["Si", 0.5, 1.0, 0.3812], ["Si", 0.6667, 0.3333, 0.3812], ["Si", 0.8333, 0.6667, 0.3812], ["Si", 0.8333, 0.1667, 0.3812], ["C", 0.1667, 0.6667, 0.3674], ["C", 0.3333, 0.0, 0.3674], ["C", 0.1667, 0.1667, 0.3674], ["C", 0.3333, 0.5, 0.3674], ["C", 0.5, 0.8333, 0.3674], ["C", 0.5, 0.3333, 0.3674], ["C", 0.6667, 0.6667, 0.3674], ["C", 0.8333, 0.0, 0.3674], ["C", 0.6667, 0.1667, 0.3674], ["C", 0.8333, 0.5, 0.3674], ["C", 0.0, 0.8333, 0.3674], ["C", 0.0, 0.3333, 0.3674], ["H", 0.1667, 0.6667, 0.3438], ["H", 0.3333, 0.0, 0.3438], ["H", 0.1667, 0.1667, 0.3438], ["H", 0.3333, 0.5, 0.3438], ["H", 0.5, 0.8333, 0.3438], ["H", 0.5, 0.3333, 0.3438], ["H", 0.6667, 0.6667, 0.3438], ["H", 0.8333, 0.0, 0.3438], ["H", 0.6667, 0.1667, 0.3438], ["H", 0.8333, 0.5, 0.3438], ["H", 0.0, 0.8333, 0.3438], ["H", 0.0, 0.3333, 0.3438], ["Si", 0.0031, 0.4929, 0.996], ["Si", 0.1757, 0.8311, 0.996], ["Si", 0.0012, 0.0059, 0.999], ["Si", 0.1733, 0.3359, 0.0001], ["Si", 0.3346, 0.6655, 0.0048], ["Si", 0.3334, 0.1683, 0.9961], ["Si", 0.5088, 0.5009, 0.0001], ["Si", 0.6673, 0.8385, 0.0004], ["Si", 0.4971, 0.0011, 0.0083], ["Si", 0.665, 0.3318, 0.9989], ["Si", 0.8398, 0.675, 0.9959], ["Si", 0.8276, 0.1615, 0.0015], ["C", 0.165, 0.6622, 0.0133], ["C", 0.3315, 0.001, 0.0136], ["C", 0.1695, 0.1689, 0.0137], ["C", 0.34, 0.5011, 0.0144], ["C", 0.4997, 0.8348, 0.0152], ["C", 0.5009, 0.3314, 0.0136], ["C", 0.6714, 0.6718, 0.0132], ["C", 0.8333, 0.9997, 0.0148], ["C", 0.6651, 0.1674, 0.0151], ["C", 0.8359, 0.5005, 0.0109], ["C", 0.0076, 0.8377, 0.0114], ["C", 0.0004, 0.3295, 0.0132], ["Si", 0.165, 0.6655, 0.0551], ["Si", 0.3315, 0.0004, 0.0556], ["Si", 0.1672, 0.1669, 0.0548], ["Si", 0.3342, 0.4997, 0.0559], ["Si", 0.4998, 0.8329, 0.057], ["Si", 0.5001, 0.333, 0.0548], ["Si", 0.6687, 0.6677, 0.0547], ["Si", 0.8343, 0.9997, 0.0557], ["Si", 0.6668, 0.1679, 0.0566], ["Si", 0.8341, 0.5009, 0.0536], ["Si", 0.0014, 0.8338, 0.0537], ["Si", 0.0003, 0.3328, 0.0548], ["C", 0.1667, 0.5, 0.0691], ["C", 0.3333, 0.8333, 0.0691], ["C", 0.1667, 1.0, 0.0691], ["C", 0.3333, 0.3333, 0.0691], ["C", 0.5, 0.6667, 0.0691], ["C", 0.5, 0.1667, 0.0691], ["C", 0.6667, 0.5, 0.0691], ["C", 0.8333, 0.8333, 0.0691], ["C", 0.6667, 1.0, 0.0691], ["C", 0.8333, 0.3333, 0.0691], ["C", 0.0, 0.6667, 0.0691], ["C", 0.0, 0.1667, 0.0691], ["Si", 0.1667, 0.5, 0.1108], ["Si", 0.3333, 0.8333, 0.1108], ["Si", 0.1667, 1.0, 0.1108], ["Si", 0.3333, 0.3333, 0.1108], ["Si", 0.5, 0.6667, 0.1108], ["Si", 0.5, 0.1667, 0.1108], ["Si", 0.6667, 0.5, 0.1108], ["Si", 0.8333, 0.8333, 0.1108], ["Si", 0.6667, 1.0, 0.1108], ["Si", 0.8333, 0.3333, 0.1108], ["Si", 0.0, 0.6667, 0.1108], ["Si", 0.0, 0.1667, 0.1108], ["C", 0.1667, 0.6667, 0.1246], ["C", 0.3333, 0.0, 0.1246], ["C", 0.1667, 0.1667, 0.1246], ["C", 0.3333, 0.5, 0.1246], ["C", 0.5, 0.8333, 0.1246], ["C", 0.5, 0.3333, 0.1246], ["C", 0.6667, 0.6667, 0.1246], ["C", 0.8333, 0.0, 0.1246], ["C", 0.6667, 0.1667, 0.1246], ["C", 0.8333, 0.5, 0.1246], ["C", 0.0, 0.8333, 0.1246], ["C", 0.0, 0.3333, 0.1246], ["Si", 0.1667, 0.6667, 0.1662], ["Si", 0.3333, 0.0, 0.1662], ["Si", 0.1667, 0.1667, 0.1662], ["Si", 0.3333, 0.5, 0.1662], ["Si", 0.5, 0.8333, 0.1662], ["Si", 0.5, 0.3333, 0.1662], ["Si", 0.6667, 0.6667, 0.1662], ["Si", 0.8333, 0.0, 0.1662], ["Si", 0.6667, 0.1667, 0.1662], ["Si", 0.8333, 0.5, 0.1662], ["Si", 0.0, 0.8333, 0.1662], ["Si", 0.0, 0.3333, 0.1662], ["C", 1.0, 0.5, 0.1799], ["C", 0.1667, 0.8333, 0.1799], ["C", 0.0, 0.0, 0.1799], ["C", 0.1667, 0.3333, 0.1799], ["C", 0.3333, 0.6667, 0.1799], ["C", 0.3333, 0.1667, 0.1799], ["C", 0.5, 0.5, 0.1799], ["C", 0.6667, 0.8333, 0.1799], ["C", 0.5, 1.0, 0.1799], ["C", 0.6667, 0.3333, 0.1799], ["C", 0.8333, 0.6667, 0.1799], ["C", 0.8333, 0.1667, 0.1799], ["Si", 1.0, 0.5, 0.2215], ["Si", 0.1667, 0.8333, 0.2215], ["Si", 0.0, 0.0, 0.2215], ["Si", 0.1667, 0.3333, 0.2215], ["Si", 0.3333, 0.6667, 0.2215], ["Si", 0.3333, 0.1667, 0.2215], ["Si", 0.5, 0.5, 0.2215], ["Si", 0.6667, 0.8333, 0.2215], ["Si", 0.5, 1.0, 0.2215], ["Si", 0.6667, 0.3333, 0.2215], ["Si", 0.8333, 0.6667, 0.2215], ["Si", 0.8333, 0.1667, 0.2215], ["C", 0.1667, 0.6667, 0.2354], ["C", 0.3333, 0.0, 0.2354], ["C", 0.1667, 0.1667, 0.2354], ["C", 0.3333, 0.5, 0.2354], ["C", 0.5, 0.8333, 0.2354], ["C", 0.5, 0.3333, 0.2354], ["C", 0.6667, 0.6667, 0.2354], ["C", 0.8333, 0.0, 0.2354], ["C", 0.6667, 0.1667, 0.2354], ["C", 0.8333, 0.5, 0.2354], ["C", 0.0, 0.8333, 0.2354], ["C", 0.0, 0.3333, 0.2354], ["H", 0.1667, 0.6667, 0.2589], ["H", 0.3333, 0.0, 0.2589], ["H", 0.1667, 0.1667, 0.2589], ["H", 0.3333, 0.5, 0.2589], ["H", 0.5, 0.8333, 0.2589], ["H", 0.5, 0.3333, 0.2589], ["H", 0.6667, 0.6667, 0.2589], ["H", 0.8333, 0.0, 0.2589], ["H", 0.6667, 0.1667, 0.2589], ["H", 0.8333, 0.5, 0.2589], ["H", 0.0, 0.8333, 0.2589], ["H", 0.0, 0.3333, 0.2589], ["N", 0.8131, 0.1805, 0.9035], ["Y", 0.993, 0.3791, 0.6684], ["N", 0.7737, 0.4752, 0.8906], ["N", 0.0157, 0.479, 0.9586], ["O", 0.3161, 0.1658, 0.6392], ["N", 0.9247, 0.4873, 0.8165], ["O", 0.4013, 0.5477, 0.7327], ["Y", 0.9233, 0.1223, 0.7277], ["N", 0.1697, 0.3805, 0.6421], ["N", 0.6989, 0.761, 0.889], ["N", 0.8387, 0.68, 0.6428], ["O", 0.938, 0.7867, 0.8259], ["O", 0.7522, 0.1786, 0.7141], ["O", 0.2041, 0.9159, 0.7654], ["Y", 0.3744, 0.7528, 0.6587], ["Y", 0.8694, 0.7068, 0.8756], ["Y", 0.328, 0.899, 0.8779], ["Y", 0.8354, 0.4978, 0.9388], ["Y", 0.4472, 0.6497, 0.8772], ["O", 0.6835, 0.3503, 0.7552], ["O", 0.5184, 0.4974, 0.9649], ["N", 0.2318, 0.1713, 0.8285], ["Sc", 0.1524, 0.2375, 0.8677], ["O", 0.1863, 0.6539, 0.6899], ["O", 0.4846, 0.8896, 0.7701], ["Sc", 0.7099, 0.3607, 0.8031], ["O", 0.7943, 0.1459, 0.9667], ["Y", 0.5675, 0.0978, 0.7433], ["O", 0.6719, 0.2291, 0.8418], ["O", 0.6444, 0.8531, 0.9658], ["Y", 0.5554, 0.3187, 0.8699], ["O", 0.9982, 0.0043, 0.6406], ["O", 0.3761, 0.0398, 0.7164], ["O", 0.5277, 0.8967, 0.8637], ["Y", 0.6753, 0.4878, 0.6681], ["Sc", 0.5906, 0.7499, 0.7178], ["O", 0.7481, 0.9557, 0.8194], ["O", 0.0016, 0.015, 0.7601], ["Y", 0.9004, 0.4386, 0.7351], ["N", 0.3831, 0.4006, 0.8728], ["Sc", 0.1144, 0.9585, 0.8467], ["O", 0.9221, 0.6348, 0.7573], ["O", 0.0763, 0.8551, 0.7088], ["O", 0.1532, 0.1898, 0.7087], ["Y", 0.7053, 0.7169, 0.8111], ["Y", 0.6833, 0.0198, 0.6733], ["O", 0.3405, 0.2457, 0.7566], ["Y", 0.2076, 0.3606, 0.7454], ["Y", 0.551, 0.4442, 0.7383], ["O", 0.2032, 0.8354, 0.6389], ["Y", 0.4398, 0.1185, 0.669], ["O", 0.1815, 0.6153, 0.7696], ["O", 0.8688, 0.4915, 0.6915], ["N", 0.3253, 0.1635, 0.9597], ["N", 0.1047, 0.8757, 0.8878], ["Y", 0.0623, 0.7137, 0.7941], ["N", 0.2085, 0.8283, 0.9596], ["O", 0.4688, 0.1217, 0.8989], ["Sc", 0.3796, 0.4086, 0.8257], ["O", 0.4138, 0.5946, 0.925], ["Y", 0.1382, 0.9762, 0.9353], ["O", 0.9784, 0.0303, 0.8573], ["O", 0.993, 0.0261, 0.9635], ["Y", 0.8744, 0.7886, 0.7374], ["Y", 0.8843, 0.3605, 0.8627], ["O", 0.5479, 0.1486, 0.7913], ["N", 0.6522, 0.7, 0.765], ["O", 0.0055, 0.5321, 0.637], ["Y", 0.2677, 0.7922, 0.7283], ["O", 0.6375, 0.3044, 0.6402], ["Sc", 0.1994, 0.0522, 0.7307], ["N", 0.0483, 0.3119, 0.8404], ["O", 0.2876, 0.9186, 0.8294], ["O", 0.9712, 0.2609, 0.7734], ["O", 0.4887, 0.4853, 0.6407], ["N", 0.6487, 0.829, 0.6438], ["Y", 0.327, 0.1, 0.7936], ["N", 0.4998, 0.9892, 0.6424], ["Y", 0.652, 0.7015, 0.9375], ["Y", 0.9805, 0.1052, 0.8074], ["O", 0.1916, 0.3554, 0.9645], ["O", 0.0448, 0.364, 0.7156], ["O", 0.6863, 0.6252, 0.7065], ["O", 0.4783, 0.6462, 0.8248], ["O", 0.2609, 0.6843, 0.8929], ["Y", 0.7657, 0.9843, 0.8726], ["N", 0.4814, 0.8521, 0.7018], ["O", 0.1378, 0.1905, 0.9121], ["O", 0.6629, 0.3116, 0.9629], ["N", 0.8384, 0.6849, 0.9587], ["Y", 0.2345, 0.6441, 0.9396], ["O", 0.4844, 0.326, 0.6947], ["N", 0.794, 0.9199, 0.7042], ["O", 0.8403, 0.185, 0.641], ["Sc", 0.072, 0.4271, 0.8026], ["Y", 0.2912, 0.3147, 0.6684], ["Y", 0.6259, 0.1288, 0.9317], ["O", 0.5912, 0.4456, 0.8212], ["Y", 0.5519, 0.981, 0.8178], ["O", 0.2697, 0.4326, 0.7914], ["Y", 0.3496, 0.3535, 0.9317], ["Y", 0.9823, 0.221, 0.9389], ["Y", 0.4191, 0.6621, 0.7776], ["Y", 0.0324, 0.7079, 0.67], ["Sc", 0.8313, 0.85, 0.6625]]}, "structure_after_r2scan": {"lattice_angstrom": [[9.228, 5.328, 0.0], [-9.228, 5.328, 0.0], [0.0, 0.0, 45.465]], "sites_fractional": [["Si", 0.9956, 0.5018, 0.6014], ["Si", 0.1735, 0.8379, 0.6032], ["Si", 0.9991, 0.0016, 0.6044], ["Si", 0.1637, 0.3419, 0.6051], ["Si", 0.3309, 0.6636, 0.5927], ["Si", 0.3277, 0.168, 0.6024], ["Si", 0.5012, 0.4995, 0.6044], ["Si", 0.6645, 0.8308, 0.6056], ["Si", 0.5006, 0.0008, 0.6047], ["Si", 0.6598, 0.3254, 0.6035], ["Si", 0.8342, 0.6686, 0.6049], ["Si", 0.8338, 0.1686, 0.6041], ["C", 0.165, 0.6675, 0.5877], ["C", 0.3355, 0.0041, 0.5893], ["C", 0.163, 0.1709, 0.59], ["C", 0.3348, 0.4986, 0.5886], ["C", 0.4986, 0.8331, 0.5894], ["C", 0.4972, 0.3326, 0.5893], ["C", 0.666, 0.6666, 0.5901], ["C", 0.831, 0.9997, 0.5902], ["C", 0.6663, 0.1644, 0.5894], ["C", 0.8271, 0.4979, 0.5895], ["C", 0.0033, 0.835, 0.5901], ["C", 0.9976, 0.3354, 0.5891], ["Si", 0.1655, 0.6669, 0.546], ["Si", 0.3338, 0.0015, 0.5478], ["Si", 0.1651, 0.1672, 0.5482], ["Si", 0.3339, 0.4985, 0.5466], ["Si", 0.501, 0.8342, 0.5468], ["Si", 0.5001, 0.3335, 0.5478], ["Si", 0.6671, 0.6666, 0.5484], ["Si", 0.833, 0.9996, 0.5485], ["Si", 0.6666, 0.1664, 0.548], ["Si", 0.831, 0.4989, 0.548], ["Si", 0.0006, 0.834, 0.5483], ["Si", 0.9988, 0.3324, 0.5478], ["C", 0.1667, 0.5, 0.5336], ["C", 0.3333, 0.8333, 0.5336], ["C", 0.1667, 1.0, 0.5336], ["C", 0.3333, 0.3333, 0.5336], ["C", 0.5, 0.6667, 0.5336], ["C", 0.5, 0.1667, 0.5336], ["C", 0.6667, 0.5, 0.5336], ["C", 0.8333, 0.8333, 0.5336], ["C", 0.6667, 1.0, 0.5336], ["C", 0.8333, 0.3333, 0.5336], ["C", 0.0, 0.6667, 0.5336], ["C", 0.0, 0.1667, 0.5336], ["Si", 0.1667, 0.5, 0.492], ["Si", 0.3333, 0.8333, 0.492], ["Si", 0.1667, 1.0, 0.492], ["Si", 0.3333, 0.3333, 0.492], ["Si", 0.5, 0.6667, 0.492], ["Si", 0.5, 0.1667, 0.492], ["Si", 0.6667, 0.5, 0.492], ["Si", 0.8333, 0.8333, 0.492], ["Si", 0.6667, 1.0, 0.492], ["Si", 0.8333, 0.3333, 0.492], ["Si", 0.0, 0.6667, 0.492], ["Si", 0.0, 0.1667, 0.492], ["C", 0.1667, 0.6667, 0.4781], ["C", 0.3333, 0.0, 0.4781], ["C", 0.1667, 0.1667, 0.4781], ["C", 0.3333, 0.5, 0.4781], ["C", 0.5, 0.8333, 0.4781], ["C", 0.5, 0.3333, 0.4781], ["C", 0.6667, 0.6667, 0.4781], ["C", 0.8333, 0.0, 0.4781], ["C", 0.6667, 0.1667, 0.4781], ["C", 0.8333, 0.5, 0.4781], ["C", 0.0, 0.8333, 0.4781], ["C", 0.0, 0.3333, 0.4781], ["Si", 0.1667, 0.6667, 0.4366], ["Si", 0.3333, 0.0, 0.4366], ["Si", 0.1667, 0.1667, 0.4366], ["Si", 0.3333, 0.5, 0.4366], ["Si", 0.5, 0.8333, 0.4366], ["Si", 0.5, 0.3333, 0.4366], ["Si", 0.6667, 0.6667, 0.4366], ["Si", 0.8333, 0.0, 0.4366], ["Si", 0.6667, 0.1667, 0.4366], ["Si", 0.8333, 0.5, 0.4366], ["Si", 0.0, 0.8333, 0.4366], ["Si", 0.0, 0.3333, 0.4366], ["C", 1.0, 0.5, 0.4229], ["C", 0.1667, 0.8333, 0.4229], ["C", 0.0, 0.0, 0.4229], ["C", 0.1667, 0.3333, 0.4229], ["C", 0.3333, 0.6667, 0.4229], ["C", 0.3333, 0.1667, 0.4229], ["C", 0.5, 0.5, 0.4229], ["C", 0.6667, 0.8333, 0.4229], ["C", 0.5, 1.0, 0.4229], ["C", 0.6667, 0.3333, 0.4229], ["C", 0.8333, 0.6667, 0.4229], ["C", 0.8333, 0.1667, 0.4229], ["Si", 1.0, 0.5, 0.3812], ["Si", 0.1667, 0.8333, 0.3812], ["Si", 0.0, 0.0, 0.3812], ["Si", 0.1667, 0.3333, 0.3812], ["Si", 0.3333, 0.6667, 0.3812], ["Si", 0.3333, 0.1667, 0.3812], ["Si", 0.5, 0.5, 0.3812], ["Si", 0.6667, 0.8333, 0.3812], ["Si", 0.5, 1.0, 0.3812], ["Si", 0.6667, 0.3333, 0.3812], ["Si", 0.8333, 0.6667, 0.3812], ["Si", 0.8333, 0.1667, 0.3812], ["C", 0.1667, 0.6667, 0.3674], ["C", 0.3333, 0.0, 0.3674], ["C", 0.1667, 0.1667, 0.3674], ["C", 0.3333, 0.5, 0.3674], ["C", 0.5, 0.8333, 0.3674], ["C", 0.5, 0.3333, 0.3674], ["C", 0.6667, 0.6667, 0.3674], ["C", 0.8333, 0.0, 0.3674], ["C", 0.6667, 0.1667, 0.3674], ["C", 0.8333, 0.5, 0.3674], ["C", 0.0, 0.8333, 0.3674], ["C", 0.0, 0.3333, 0.3674], ["H", 0.1667, 0.6667, 0.3438], ["H", 0.3333, 0.0, 0.3438], ["H", 0.1667, 0.1667, 0.3438], ["H", 0.3333, 0.5, 0.3438], ["H", 0.5, 0.8333, 0.3438], ["H", 0.5, 0.3333, 0.3438], ["H", 0.6667, 0.6667, 0.3438], ["H", 0.8333, 0.0, 0.3438], ["H", 0.6667, 0.1667, 0.3438], ["H", 0.8333, 0.5, 0.3438], ["H", 0.0, 0.8333, 0.3438], ["H", 0.0, 0.3333, 0.3438], ["Si", 0.0014, 0.4906, 0.9956], ["Si", 0.1776, 0.8313, 0.9955], ["Si", 0.0003, 0.0039, 0.9986], ["Si", 0.1705, 0.3334, 0.9995], ["Si", 0.3339, 0.665, 0.009], ["Si", 0.3327, 0.1664, 0.996], ["Si", 0.5093, 0.4993, 0.9997], ["Si", 0.6659, 0.8364, 0.0001], ["Si", 0.4965, 0.0006, 0.0081], ["Si", 0.6646, 0.3313, 0.9985], ["Si", 0.8396, 0.6746, 0.9953], ["Si", 0.8268, 0.1601, 0.0009], ["C", 0.1645, 0.6611, 0.013], ["C", 0.331, 0.9998, 0.0136], ["C", 0.1685, 0.1678, 0.0133], ["C", 0.3389, 0.5, 0.0136], ["C", 0.4997, 0.8343, 0.0156], ["C", 0.5004, 0.3304, 0.0133], ["C", 0.6705, 0.6703, 0.0129], ["C", 0.8322, 0.9981, 0.0143], ["C", 0.665, 0.1667, 0.0148], ["C", 0.8358, 0.5002, 0.0106], ["C", 0.0076, 0.8367, 0.0109], ["C", 0.9993, 0.3284, 0.0129], ["Si", 0.1645, 0.6652, 0.0555], ["Si", 0.3318, 0.0007, 0.0555], ["Si", 0.1667, 0.1666, 0.0545], ["Si", 0.334, 0.4989, 0.0561], ["Si", 0.5005, 0.8336, 0.0575], ["Si", 0.5003, 0.3327, 0.0546], ["Si", 0.669, 0.6675, 0.0545], ["Si", 0.8343, 0.9993, 0.0553], ["Si", 0.6664, 0.1677, 0.0564], ["Si", 0.8336, 0.5004, 0.0534], ["Si", 0.0017, 0.834, 0.0535], ["Si", 0.9995, 0.3318, 0.0546], ["C", 0.1667, 0.5, 0.0691], ["C", 0.3333, 0.8333, 0.0691], ["C", 0.1667, 1.0, 0.0691], ["C", 0.3333, 0.3333, 0.0691], ["C", 0.5, 0.6667, 0.0691], ["C", 0.5, 0.1667, 0.0691], ["C", 0.6667, 0.5, 0.0691], ["C", 0.8333, 0.8333, 0.0691], ["C", 0.6667, 1.0, 0.0691], ["C", 0.8333, 0.3333, 0.0691], ["C", 0.0, 0.6667, 0.0691], ["C", 0.0, 0.1667, 0.0691], ["Si", 0.1667, 0.5, 0.1108], ["Si", 0.3333, 0.8333, 0.1108], ["Si", 0.1667, 1.0, 0.1108], ["Si", 0.3333, 0.3333, 0.1108], ["Si", 0.5, 0.6667, 0.1108], ["Si", 0.5, 0.1667, 0.1108], ["Si", 0.6667, 0.5, 0.1108], ["Si", 0.8333, 0.8333, 0.1108], ["Si", 0.6667, 1.0, 0.1108], ["Si", 0.8333, 0.3333, 0.1108], ["Si", 0.0, 0.6667, 0.1108], ["Si", 0.0, 0.1667, 0.1108], ["C", 0.1667, 0.6667, 0.1246], ["C", 0.3333, 0.0, 0.1246], ["C", 0.1667, 0.1667, 0.1246], ["C", 0.3333, 0.5, 0.1246], ["C", 0.5, 0.8333, 0.1246], ["C", 0.5, 0.3333, 0.1246], ["C", 0.6667, 0.6667, 0.1246], ["C", 0.8333, 0.0, 0.1246], ["C", 0.6667, 0.1667, 0.1246], ["C", 0.8333, 0.5, 0.1246], ["C", 0.0, 0.8333, 0.1246], ["C", 0.0, 0.3333, 0.1246], ["Si", 0.1667, 0.6667, 0.1662], ["Si", 0.3333, 0.0, 0.1662], ["Si", 0.1667, 0.1667, 0.1662], ["Si", 0.3333, 0.5, 0.1662], ["Si", 0.5, 0.8333, 0.1662], ["Si", 0.5, 0.3333, 0.1662], ["Si", 0.6667, 0.6667, 0.1662], ["Si", 0.8333, 0.0, 0.1662], ["Si", 0.6667, 0.1667, 0.1662], ["Si", 0.8333, 0.5, 0.1662], ["Si", 0.0, 0.8333, 0.1662], ["Si", 0.0, 0.3333, 0.1662], ["C", 1.0, 0.5, 0.1799], ["C", 0.1667, 0.8333, 0.1799], ["C", 0.0, 0.0, 0.1799], ["C", 0.1667, 0.3333, 0.1799], ["C", 0.3333, 0.6667, 0.1799], ["C", 0.3333, 0.1667, 0.1799], ["C", 0.5, 0.5, 0.1799], ["C", 0.6667, 0.8333, 0.1799], ["C", 0.5, 1.0, 0.1799], ["C", 0.6667, 0.3333, 0.1799], ["C", 0.8333, 0.6667, 0.1799], ["C", 0.8333, 0.1667, 0.1799], ["Si", 1.0, 0.5, 0.2215], ["Si", 0.1667, 0.8333, 0.2215], ["Si", 0.0, 0.0, 0.2215], ["Si", 0.1667, 0.3333, 0.2215], ["Si", 0.3333, 0.6667, 0.2215], ["Si", 0.3333, 0.1667, 0.2215], ["Si", 0.5, 0.5, 0.2215], ["Si", 0.6667, 0.8333, 0.2215], ["Si", 0.5, 1.0, 0.2215], ["Si", 0.6667, 0.3333, 0.2215], ["Si", 0.8333, 0.6667, 0.2215], ["Si", 0.8333, 0.1667, 0.2215], ["C", 0.1667, 0.6667, 0.2354], ["C", 0.3333, 0.0, 0.2354], ["C", 0.1667, 0.1667, 0.2354], ["C", 0.3333, 0.5, 0.2354], ["C", 0.5, 0.8333, 0.2354], ["C", 0.5, 0.3333, 0.2354], ["C", 0.6667, 0.6667, 0.2354], ["C", 0.8333, 0.0, 0.2354], ["C", 0.6667, 0.1667, 0.2354], ["C", 0.8333, 0.5, 0.2354], ["C", 0.0, 0.8333, 0.2354], ["C", 0.0, 0.3333, 0.2354], ["H", 0.1667, 0.6667, 0.2589], ["H", 0.3333, 0.0, 0.2589], ["H", 0.1667, 0.1667, 0.2589], ["H", 0.3333, 0.5, 0.2589], ["H", 0.5, 0.8333, 0.2589], ["H", 0.5, 0.3333, 0.2589], ["H", 0.6667, 0.6667, 0.2589], ["H", 0.8333, 0.0, 0.2589], ["H", 0.6667, 0.1667, 0.2589], ["H", 0.8333, 0.5, 0.2589], ["H", 0.0, 0.8333, 0.2589], ["H", 0.0, 0.3333, 0.2589], ["N", 0.8127, 0.1711, 0.9024], ["Y", 0.995, 0.3757, 0.6681], ["N", 0.7692, 0.4633, 0.8903], ["N", 0.0155, 0.4785, 0.9582], ["O", 0.3155, 0.1665, 0.639], ["N", 0.9211, 0.4762, 0.8157], ["O", 0.3999, 0.5354, 0.7318], ["Y", 0.9228, 0.114, 0.7274], ["N", 0.1733, 0.3793, 0.6416], ["N", 0.6962, 0.7524, 0.888], ["N", 0.8384, 0.6747, 0.6424], ["O", 0.9354, 0.7768, 0.8252], ["O", 0.7496, 0.1691, 0.7136], ["O", 0.2007, 0.9039, 0.7647], ["Y", 0.3773, 0.7471, 0.6585], ["Y", 0.8646, 0.6957, 0.8751], ["Y", 0.3228, 0.8876, 0.878], ["Y", 0.8377, 0.4992, 0.9386], ["Y", 0.4441, 0.6397, 0.8768], ["O", 0.6817, 0.338, 0.7549], ["O", 0.5181, 0.4945, 0.9644], ["N", 0.2303, 0.1618, 0.8285], ["Sc", 0.1497, 0.228, 0.8671], ["O", 0.1864, 0.6456, 0.6888], ["O", 0.4762, 0.874, 0.7684], ["Sc", 0.7061, 0.3468, 0.8029], ["O", 0.7936, 0.1449, 0.966], ["Y", 0.5648, 0.0884, 0.7429], ["O", 0.6686, 0.2185, 0.8414], ["O", 0.6343, 0.846, 0.9656], ["Y", 0.5509, 0.3078, 0.8693], ["O", 0.9932, 0.9985, 0.6401], ["O", 0.3736, 0.0275, 0.7153], ["O", 0.5214, 0.8841, 0.8632], ["Y", 0.6766, 0.4818, 0.668], ["Sc", 0.5905, 0.7425, 0.7181], ["O", 0.7438, 0.9459, 0.8185], ["O", 0.0027, 0.0083, 0.7595], ["Y", 0.9004, 0.4281, 0.7352], ["N", 0.3817, 0.3931, 0.8721], ["Sc", 0.1102, 0.9472, 0.8466], ["O", 0.9207, 0.6248, 0.7569], ["O", 0.07, 0.8474, 0.7078], ["O", 0.1537, 0.18, 0.708], ["Y", 0.7028, 0.7076, 0.8108], ["Y", 0.6829, 0.0153, 0.6725], ["O", 0.3419, 0.2346, 0.7558], ["Y", 0.2064, 0.3478, 0.745], ["Y", 0.5522, 0.4348, 0.7382], ["O", 0.2018, 0.8319, 0.6386], ["Y", 0.4353, 0.1111, 0.6683], ["O", 0.177, 0.6017, 0.7687], ["O", 0.8686, 0.4835, 0.6915], ["N", 0.3247, 0.1583, 0.9593], ["N", 0.0989, 0.8623, 0.8876], ["Y", 0.0602, 0.7028, 0.7938], ["N", 0.2144, 0.8247, 0.9592], ["O", 0.4656, 0.1113, 0.8981], ["Sc", 0.3792, 0.3995, 0.8254], ["O", 0.4121, 0.5911, 0.9249], ["Y", 0.1372, 0.9698, 0.9349], ["O", 0.9744, 0.0204, 0.8563], ["O", 0.9919, 0.0215, 0.963], ["Y", 0.8737, 0.7796, 0.7375], ["Y", 0.8803, 0.3496, 0.8624], ["O", 0.5435, 0.1335, 0.7907], ["N", 0.6497, 0.692, 0.7648], ["O", 0.0041, 0.5269, 0.6365], ["Y", 0.2687, 0.7808, 0.7281], ["O", 0.6362, 0.3013, 0.6394], ["Sc", 0.1969, 0.0403, 0.73], ["N", 0.0429, 0.2991, 0.8397], ["O", 0.2825, 0.9074, 0.8293], ["O", 0.9658, 0.251, 0.7728], ["O", 0.491, 0.4846, 0.6405], ["N", 0.6514, 0.8265, 0.6431], ["Y", 0.3234, 0.0888, 0.7931], ["N", 0.5003, 0.9854, 0.6419], ["Y", 0.6497, 0.6984, 0.9372], ["Y", 0.9768, 0.0956, 0.8071], ["O", 0.1891, 0.3532, 0.9637], ["O", 0.0458, 0.3552, 0.7149], ["O", 0.6872, 0.6194, 0.7063], ["O", 0.476, 0.6374, 0.8241], ["O", 0.2533, 0.6704, 0.8925], ["Y", 0.7615, 0.9754, 0.8714], ["N", 0.48, 0.8397, 0.7005], ["O", 0.1375, 0.1824, 0.9116], ["O", 0.6642, 0.3133, 0.9623], ["N", 0.8385, 0.6853, 0.958], ["Y", 0.2339, 0.6377, 0.939], ["O", 0.4861, 0.3195, 0.6944], ["N", 0.7922, 0.9124, 0.7041], ["O", 0.8406, 0.1825, 0.6406], ["Sc", 0.068, 0.4152, 0.8021], ["Y", 0.2951, 0.3167, 0.6688], ["Y", 0.6291, 0.1327, 0.9306], ["O", 0.5865, 0.4321, 0.8201], ["Y", 0.5444, 0.9653, 0.8171], ["O", 0.2659, 0.4191, 0.7911], ["Y", 0.3479, 0.3464, 0.9319], ["Y", 0.9801, 0.2108, 0.9381], ["Y", 0.415, 0.6481, 0.7771], ["Y", 0.0323, 0.7012, 0.6696], ["Sc", 0.8308, 0.8438, 0.6626]]}, "definitions": "The barrier for holes is the channel's valence edge less the insulator's, and that for electrons is the insulator's conduction edge less the channel's. By our own rule, the glass's valence edge passes over one filled level for every 20 anions, which in oxides usually puts it 0.2 to 0.7 eV under the highest, and with nitrogen can put it further. Its conduction edge passes over up to as many empty levels that are spread over fewer than ten atoms.", "run_times": ["r²SCAN and HSE06 on the channel's crystal (8 atoms): 8 s on 16 vCPUs (Intel Xeon).", "melt, quench and vibrations of the glass with PET-MAD, 6 runs (104 atoms): 663 to 1,874 s each on 4 vCPUs (AMD EPYC, Intel Xeon).", "r²SCAN relaxation of the glass in the DFT code, 6 runs (104 atoms): 215 to 1,528 s each on 16 vCPUs (Intel Xeon).", "levels of the glass in the DFT code, once with HSE06 and twice with dielectric-dependent PBE0, 6 runs (104 atoms): 352 to 509 s each on 16 vCPUs (Intel Xeon).", "melt and quench of the insulator on the channel with PET-MAD, 10 runs (273 atoms): 1,063 to 1,274 s each on 16 vCPUs (AMD EPYC, Intel Xeon).", "r²SCAN relaxation of the stack in the DFT code, 10 runs (369 atoms): 383 to 581 s each on 16 vCPUs (Intel Xeon)."]}